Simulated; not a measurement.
{"formula": "Zr2NiP", "space_group": "P2_1/m", "property": "Bader charges", "method": {"name": "r²SCAN, with Bader's analysis of the density", "program": "our DFT code", "known_error": "In our tests on over 100 crystals, our DFT code's and VASP's mean charges of an element differed by 0.01 e in the median, and by about 0.3 e at most, in perchlorates, where our DFT code's match a calculation with all the electrons."}, "notes": ["A Bader charge is not an oxidation state: in a salt it's usually smaller, and in an alloy it also counts how the atoms share the space.", "Our own script averages the atoms' charges, and gives any maximum of the density on a bond between two like atoms of a non-metal or metalloid to those atoms.", "Electrons between the atoms, as in an electride, count as an atom's unless the density has a maximum there."], "structure": {"cell": {"a": 5.245, "b": 3.631, "c": 7.468, "beta": 110.12}, "sites": [["Zr", "2e", 0.2153, 0.25, 0.4245], ["Zr", "2e", 0.7203, 0.25, 0.9308], ["Ni", "2e", 0.1487, 0.25, 0.7912], ["P", "2e", 0.6434, 0.25, 0.2889]], "relaxed_in": "r²SCAN", "starting_structure": "a calculated one from the Materials Project"}, "values": {"mean_charges_e": {"Zr": 1.49, "Ni": -1.33, "P": -1.65}, "mean_basin_volumes_Å3": {"Zr": 14.6, "Ni": 17.5, "P": 20.0}}, "ground_state": {"method": "r²SCAN", "program": "our DFT code", "energy_above_hull_meV_per_atom": 0, "magnetic_order": "none"}, "run_times": {"this_property": ["Our DFT code, r²SCAN single point with Bader charges (8 atoms, 672 k-points): 22 s on 16 vCPUs (AMD EPYC)."]}}